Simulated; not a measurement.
{"formula": "YTi2Si2", "space_group": "I4/mmm", "property": "orbital make-up of the electronic states", "method": {"name": "r²SCAN, with Löwdin's projections of the states", "program": "our DFT code", "known_error": "In our tests on 61 crystals, our DFT code and VASP agreed within 0.05 eV on a centre and 1 point on a share nine times in ten, but another choice of orbitals often changes a share by 10 to 60% of itself, and typically moves a centre by 0.1 eV, or by 0.3 for an early metal's d and 0.7 for a metal's p."}, "notes": ["Our DFT code projects the states on free atoms' orbitals, made orthogonal by Löwdin's method, and our own script averages over energy, so counts and shares are approximate.", "A shell's centre is the mean energy of the middle 80% of its filled states, over all its element's atoms, and its marks are the means around their 10% and 90% points. Its count includes its share of the bonds, so a formally empty shell has one too.", "Energies are from the Fermi level, and states are counted down to −17 eV. A shell may have gaps between its marks, so its centre is a mean and needn't be a level. Weight in a distant band can pull a mark far out, and the centre too.", "Densities of states are of both spins, and are converged to about 5%, except beside narrow peaks and in dips. Those at the Fermi level are averaged over about 0.1 eV, so beside a steep edge they take in its tail.", "The rest of the states lies in shells that aren't named, such as most elements' outer s, or in no orbital, as between the atoms. Most metals' empty p shells aren't projected on, so their neighbours' counts and shares take in part of that weight.", "The d shell of Y is wide enough to take in part of the neighbours' states, so its weight in the filled states and at the Fermi level can be too high.", "The remaining notes are on the crystal's structure and ground state.", "r²SCAN can give a metal moments that are too large, or that the real one lacks, and can choose the wrong order."], "caution": "The crystal's structure or ground state is in some doubt; see the notes after the results.", "structure": {"cell": {"a": 4.017, "c": 11.485}, "sites": [["Y", "2a", 0, 0, 0], ["Ti", "4d", 0, 0.5, 0.25], ["Si", "4e", 0, 0, 0.3958]], "relaxed_in": "r²SCAN", "starting_structure": "a calculated one from the Open Quantum Materials Database"}, "values": {"filled_shells": {"Y 4d": {"electrons_per_atom": 2.1, "centre_eV": -2.29, "lower_mark_eV": -7.2, "upper_mark_eV": -0.5}, "Ti 3d": {"electrons_per_atom": 2.9, "centre_eV": -1.44, "lower_mark_eV": -4.0, "upper_mark_eV": -0.3}, "Si 3p": {"electrons_per_atom": 3.2, "centre_eV": -2.8, "lower_mark_eV": -5.3, "upper_mark_eV": -1.1}}, "states_at_the_fermi_level_per_eV_per_atom": 0.32, "mean_states_per_eV_per_atom_in_ranges_from_the_fermi_level": {"−1.5 to 0 eV": 0.79, "−0.3 to 0 eV": 0.48, "0 to 0.3 eV": 0.36, "0 to 1.5 eV": 0.59}, "shares_at_the_fermi_level_percent": {"Ti 3d": 62, "Y 4d": 20, "Si 3p": 12, "the rest": 6}, "states_at_the_fermi_level_per_eV_per_atom_of_its_element": {"Y 4d": 0.32, "Ti 3d": 0.5, "Si 3p": 0.093}}, "ground_state": {"method": "r²SCAN", "program": "our DFT code", "energy_above_hull_meV_per_atom": 52, "magnetic_order": "antiferromagnetic"}, "notes_on_the_results": {"notes": ["Within 1.5 eV of the Fermi level the density of states, per eV and atom and averaged over about 0.1 eV, is highest (1.09) at −0.50 eV. It stays above half of that from −2.73 to −0.23 eV, which reaches beyond those 1.5 eV. Within 1.5 eV of the Fermi level it is lowest (0.30) at +0.05 eV.", "The remaining notes are on the crystal's structure and ground state.", "In its magnetic order, a distortion strains the crystal by up to 0.3% and shifts atoms by up to 0.02 Å, which is averaged out in the structure that is given."]}, "run_times": {"this_property": ["Our DFT code, r²SCAN single point with density of states (20 atoms, 7×7×7 k-mesh, 13×13×13 k-mesh for the density of states, spin-polarised): 4.8 min on 16 vCPUs (AMD EPYC)."]}}